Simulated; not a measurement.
{"formula": "UVB4", "space_group": "Pbam", "property": "magnetic ground state among collinear orders", "method": {"name": "r²SCAN", "program": "dft", "known_error": "On compounds of Ce, Yb and the actinides in our tests, it told rightly whether a magnet has a net moment or is an antiferromagnet in 29 of 41, and gave moments to 30 of 43 that have no magnetic order."}, "notes": ["The moments are spins alone, and a site's is that within a sphere whose radius is about 0.4 of its atom's shortest bond.", "The values with spin–orbit coupling rest on a further run, with no atom moved and the spins started along c. All the others leave it out.", "A real form can lie above another if it is made at high pressure or temperature. DFT can also misrank two forms, as r²SCAN puts rutile above anatase, and hcp Co above bcc.", "A partly filled 5f shell has several states in r²SCAN, and a calculation can end in one that is up to 0.1 eV per atom above the lowest, with another gap and another ranking of the magnetic orders. In our tests, r²SCAN's volumes for metals with moments on uranium ran from 4% too small to 7% too large.", "The moments on uranium are the spins alone, without the orbital moment, which opposes the spin and is usually as large or larger. The real moments on uranium, and their order, may be quite different, and in many such metals they vanish.", "The fillings of the 5f orbitals in these states weren't compared, so some of the difference between them may not be a coupling of the spins.", "DFT can miss strong correlation in the 5f bands of uranium, so the real states at the Fermi level may be quite different.", "r²SCAN can give a metal moments that are too large, or that the real one lacks, and can choose the wrong order."], "caution": "Some of these results are doubtful; see the notes after them.", "structure": {"cell": {"a": 5.919, "b": 11.467, "c": 3.554}, "sites": [["U", "4g", 0.1267, 0.1505, 0], ["V", "4g", 0.1268, 0.4151, 0], ["B", "4h", 0.026, 0.692, 0.5], ["B", "4h", 0.1151, 0.5465, 0.5], ["B", "4h", 0.1345, 0.9662, 0.5], ["B", "4h", 0.2166, 0.8131, 0.5]], "relaxed_in": "r²SCAN", "starting_structure": "a calculated one from the Materials Project"}, "values": {"magnetic_order": "antiferromagnetic", "kind_of_order_is_decided_in_this_method": true, "net_moment_μB_per_formula_unit": 0.0, "site_moments_μB": {"U": [1.45, -1.45]}, "with_spin_orbit": {"sizes_of_spin_moments_μB": {"U": 1.24}}, "without_it_on_the_same_k_points": {"sizes_of_spin_moments_μB": {"U": 1.44}}, "list_of_orders": [{"order": "the ground state's order (spins opposed in all of the U–U pairs at 3.56 Å, all at 3.74 Å and all at 3.76 Å)", "energy_meV_per_magnetic_atom": -80}, {"order": "spins opposed in all of the U–U pairs at 3.56 Å, all at 3.74 Å and none at 3.76 Å", "energy_meV_per_magnetic_atom": -65}, {"order": "spins opposed in none of the V–V pairs at 2.49 Å, all of the U–V pairs at 3.07 Å, all of the U–U pairs at 3.56 Å, half at 3.74 Å and all at 3.76 Å", "energy_meV_per_magnetic_atom": -49}, {"order": "spins opposed in all of the V–V pairs at 2.49 Å, half of the U–V pairs at 3.07 Å, all of the U–U pairs at 3.56 Å, half at 3.74 Å and none at 3.76 Å", "energy_meV_per_magnetic_atom": -39}, {"order": "parallel spins (0.2 μB on V)", "energy_meV_per_magnetic_atom": 0}]}, "ground_state": {"method": "r²SCAN", "program": "dft", "energy_above_hull_meV_per_atom": 36}, "notes_on_the_results": {"notes": ["By their coarse meshes of k-points, the list's energies can be several meV off.", "The crystal lies 36 meV per atom above another structure of this formula, one built by analogy with a form of ScVB₄, in space group P6/mmm.", "Spins are opposed in all of the U–U pairs at 3.55 Å and in all at 3.74 Å.", "This is the lowest state found from 14 collinear starts. The list's distances and energies, per U, are from rougher runs with fewer k-points, on the structure relaxed from parallel spins. With the two compared states relaxed and with the full k-points, this state lies 81 meV per U below parallel spins. The list leaves out further states, from −33 up."]}}